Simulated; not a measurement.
{"formula": "Ba2ScRhO6", "space_group": "Fm-3m", "property": "magnetocrystalline anisotropy and orbital moments", "method": {"name": "r²SCAN with spin–orbit coupling, by second variation with a local stand-in for r²SCAN's exchange–correlation kernel in the spins' response", "program": "dft", "known_error": "On 20 ferromagnetic metals in our tests, given their measured structures and orders, it had the measured easy direction for 15 and the anisotropy constant within a factor of two for 10, but another order can reverse its sign."}, "notes": ["These values belong to the calculated collinear order, which may well not be the real one, and another order would have others.", "The finest k-mesh has 343 points, with 83 empty bands and a smearing of 0.1 eV.", "By its cubic symmetry the crystal has no anisotropy of second order.", "The remaining notes are on the crystal's structure and ground state.", "Without a U, r²SCAN can turn an insulating oxide or halide with moments into a metal.", "r²SCAN can give a metal moments that are too large, or that the real one lacks, and can choose the wrong order."], "caution": "The crystal's structure or ground state is in some doubt; see the notes after the results.", "structure": {"cell": {"a": 8.126}, "sites": [["Ba", "8c", 0.25, 0.25, 0.25], ["Sc", "4a", 0, 0, 0], ["Rh", "4b", 0.5, 0.5, 0.5], ["O", "24e", 0.2579, 0, 0]], "relaxed_in": "r²SCAN", "starting_structure": "a calculated one from the Alexandria database"}, "values": {"anisotropy_constant_MJ_per_m3": null}, "ground_state": {"method": "r²SCAN", "program": "dft", "energy_above_hull_meV_per_atom": 0, "magnetic_order": "ferromagnetic"}, "notes_on_the_results": {"notes": ["None of the figures below is given as a value, since it is an oxide or a halide that comes out as a metal, which is often false and then spoils the anisotropy.", "Spin–orbit coupling is added to the collinear state by second variation. In r²SCAN the spin moments within atomic spheres are Rh 0.88, O 0.14 μB. The net spin moment gives μ₀M = 0.17 T.", "Orbital moments within atomic spheres, in second variation, with the spins along a, and positive where parallel to the atom's spin: Rh 0.076; O 0.007 μB.", "The remaining notes are on the crystal's structure and ground state.", "The Rh ions lie on a symmetry axis and, by a rough count from the net moment, may have their d level partly filled. Uniform strains that split it led to no clearly lower state, but no run started from a Jahn–Teller distortion that alternates from ion to ion. So r²SCAN could have missed a gap that needs such a distortion, or an order of the orbitals or charges.", "The ground state leaves out spin–orbit coupling, which is strong on Rh, and can change or remove the moments, and with them the order and any gap."]}, "run_times": {"this_property": ["r²SCAN single point with force-theorem magnetic anisotropy (10 atoms, 7×7×7 k-mesh, spin-polarised): 30 s on 4 vCPUs (AMD EPYC)."]}}